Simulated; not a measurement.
{"formula": "KNaLi2(SO4)2", "space_group": "P2_12_12_1", "property": "orbital make-up of the electronic states", "method": {"name": "r²SCAN, with Löwdin's projections of the states", "program": "our DFT code", "known_error": "In our tests on 61 crystals, our DFT code and VASP agreed within 0.05 eV on a centre and 1 point on a share nine times in ten, but another choice of orbitals often changes a share by 10 to 60% of itself, and typically moves a centre by 0.1 eV, or by 0.3 for an early metal's d and 0.7 for a metal's p."}, "notes": ["Our DFT code projects the states on free atoms' orbitals, made orthogonal by Löwdin's method, and our own script averages over energy, so counts and shares are approximate.", "A shell's centre is the mean energy of the middle 80% of its filled states, over all its element's atoms, and its marks are the means around their 10% and 90% points. Its count includes its share of the bonds, so a formally empty shell has one too.", "What a shell has below the lowest energy that is counted, as in the 2s bands of N, O and F, is left out, so its count can be short.", "Energies are from the valence-band top, and states are counted down to −12 eV, or −17 for K 3p. A shell may have gaps between its marks, so its centre is a mean and needn't be a level. Weight in a distant band can pull a mark far out, and the centre too.", "The shares of the highest filled and the lowest empty state are means over any states that are degenerate with them. Those within 0.3 eV can differ, since a flatter band nearby can outweigh that state.", "The remaining notes are on the crystal's structure and ground state.", "The gap in r²SCAN is typically 20 to 30% too narrow, by our tests."], "caution": "Some of these results are doubtful; see the notes after them.", "values": {"filled_shells": {"K 3p": {"electrons_per_atom": 6.0, "centre_eV": -11.03, "lower_mark_eV": -11.1, "upper_mark_eV": -11.0}, "S 3p": {"electrons_per_atom": 1.2, "centre_eV": -5.95, "lower_mark_eV": -6.2, "upper_mark_eV": -4.3}, "O 2p": {"electrons_per_atom": 5.0, "centre_eV": -2.63, "lower_mark_eV": -6.4, "upper_mark_eV": -0.3}}, "shares_within_0.3_eV_of_the_valence_band_top_percent": {"O 2p": 99, "the rest": 1}, "shares_within_0.3_eV_of_the_conduction_band_bottom_percent": {"O 2p": 3, "the rest": 97}, "shares_of_the_highest_filled_state_percent": {"O 2p": 99, "the rest": 1}, "shares_of_the_lowest_empty_state_percent": {"O 2p": 1, "the rest": 98}}, "structure": {"cell": {"a": 4.918, "b": 7.747, "c": 18.937}, "sites": [["K", "4a", 0.0014, 0.0539, 0.072], ["Na", "4a", 0.0169, 0.2524, 0.2746], ["Li", "4a", 0.0068, 0.7457, 0.9097], ["Li", "4a", 0.0363, 0.1014, 0.8604], ["S", "4a", 0.0091, 0.549, 0.0589], ["S", "4a", 0.0342, 0.9675, 0.7077], ["O", "4a", 0.0189, 0.0702, 0.5183], ["O", "4a", 0.1078, 0.2004, 0.4042], ["O", "4a", 0.1335, 0.8091, 0.6718], ["O", "4a", 0.1317, 0.8897, 0.419], ["O", "4a", 0.1323, 0.1209, 0.6682], ["O", "4a", 0.1523, 0.9731, 0.7795], ["O", "4a", 0.1955, 0.4628, 0.5763], ["O", "4a", 0.2336, 0.532, 0.2896]], "relaxed_in": "r²SCAN", "starting_structure": "a calculated one from the Materials Project"}, "ground_state": {"method": "r²SCAN", "program": "our DFT code", "energy_above_hull_meV_per_atom": 0, "magnetic_order": "none"}, "notes_on_the_results": {"notes": ["The highest energy at which K 3p holds most of the states is −10.98 eV, and the next band begins 2.00 eV above that.", "The rest of the states lies in shells that aren't named, such as most elements' outer s, or in no orbital, as between the atoms. At the conduction-band bottom it is so large that the named shells are a poor description. Most metals' empty p shells aren't projected on, so their neighbours' counts and shares take in part of that weight."]}, "run_times": {"this_property": ["Our DFT code, r²SCAN single point with density of states (56 atoms, 60 k-points, 231-point k-mesh for the density of states): 3.1 min on 16 vCPUs (AMD EPYC)."]}}